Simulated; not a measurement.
{"formula": "Sc3MgRh2", "space_group": "P4/mmm", "property": "orbital make-up of the electronic states", "method": {"name": "r²SCAN, with Löwdin's projections of the states", "program": "our DFT code", "known_error": "In our tests on 61 crystals, our DFT code and VASP agreed within 0.05 eV on a centre and 1 point on a share nine times in ten, but another choice of orbitals often changes a share by 10 to 60% of itself, and typically moves a centre by 0.1 eV, or by 0.3 for an early metal's d and 0.7 for a metal's p."}, "notes": ["Our DFT code projects the states on free atoms' orbitals, made orthogonal by Löwdin's method, and our own script averages over energy, so counts and shares are approximate.", "A shell's centre is the mean energy of the middle 80% of its filled states, over all its element's atoms, and its marks are the means around their 10% and 90% points. Its count includes its share of the bonds, so a formally empty shell has one too.", "Energies are from the Fermi level, and states are counted down to −12 eV, or −17 for Sc 3d. A shell may have gaps between its marks, so its centre is a mean and needn't be a level. Weight in a distant band can pull a mark far out, and the centre too.", "Densities of states are of both spins, and are converged to about 5%, except beside narrow peaks and in dips. Those at the Fermi level are averaged over about 0.1 eV, so beside a steep edge they take in its tail.", "The rest of the states lies in shells that aren't named, such as most elements' outer s, or in no orbital, as between the atoms. Most metals' empty p shells aren't projected on, so their neighbours' counts and shares take in part of that weight.", "The d shell of Sc is wide enough to take in part of the neighbours' states, so its weight in the filled states and at the Fermi level can be too high."], "values": {"filled_shells": {"Sc 3d": {"electrons_per_atom": 1.8, "centre_eV": -2.26, "lower_mark_eV": -4.0, "upper_mark_eV": -0.4}, "Rh 4d": {"electrons_per_atom": 8.4, "centre_eV": -3.04, "lower_mark_eV": -4.1, "upper_mark_eV": -1.9}}, "states_at_the_fermi_level_per_eV_per_atom": 0.5, "mean_states_per_eV_per_atom_in_ranges_from_the_fermi_level": {"−1.5 to 0 eV": 0.47, "−0.3 to 0 eV": 0.43, "0 to 0.3 eV": 0.66, "0 to 1.5 eV": 1.07}, "shares_at_the_fermi_level_percent": {"Sc 3d": 48, "Rh 4d": 27, "the rest": 24}, "states_at_the_fermi_level_per_eV_per_atom_of_its_element": {"Sc 3d": 0.48, "Rh 4d": 0.41}}, "structure": {"cell": {"a": 3.241, "c": 10.76}, "sites": [["Sc", "1a", 0, 0, 0], ["Sc", "2g", 0, 0, 0.2943], ["Mg", "1d", 0.5, 0.5, 0.5], ["Rh", "2h", 0.5, 0.5, 0.1528]], "relaxed_in": "r²SCAN", "starting_structure": "a calculated one, made by putting other elements into a structure from the Materials Project or the Crystallography Open Database and relaxing it with the learned potential PET-OMat"}, "ground_state": {"method": "r²SCAN", "program": "our DFT code", "energy_above_hull_meV_per_atom": 4, "magnetic_order": "none"}, "notes_on_the_results": {"notes": ["Within 1.5 eV of the Fermi level the density of states, per eV and atom and averaged over about 0.1 eV, is highest (1.76) at +1.30 eV. Within 1.5 eV of the Fermi level it is lowest (0.37) at −0.95 eV."]}, "run_times": {"this_property": ["Our DFT code, r²SCAN single point with density of states (6 atoms, 484 k-points, 2,400-point k-mesh for the density of states): 30 s on 4 vCPUs (AMD EPYC)."]}}